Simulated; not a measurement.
{"formula": "Y2IrPdAl4", "space_group": "Amm2", "property": "orbital make-up of the electronic states", "method": {"name": "r²SCAN, with Löwdin's projections of the states", "program": "our DFT code", "known_error": "In our tests on 61 crystals, our DFT code and VASP agreed within 0.05 eV on a centre and 1 point on a share nine times in ten, but another choice of orbitals often changes a share by 10 to 60% of itself, and typically moves a centre by 0.1 eV, or by 0.3 for an early metal's d and 0.7 for a metal's p."}, "notes": ["Our DFT code projects the states on free atoms' orbitals, made orthogonal by Löwdin's method, and our own script averages over energy, so counts and shares are approximate.", "A shell's centre is the mean energy of the middle 80% of its filled states, over all its element's atoms, and its marks are the means around their 10% and 90% points. Its count includes its share of the bonds, so a formally empty shell has one too.", "Energies are from the Fermi level, and states are counted down to −12 eV, or −17 for Y 4d and Al 3p. A shell may have gaps between its marks, so its centre is a mean and needn't be a level. Weight in a distant band can pull a mark far out, and the centre too.", "Densities of states are of both spins, and are converged to about 5%, except beside narrow peaks and in dips. Those at the Fermi level are averaged over about 0.1 eV, so beside a steep edge they take in its tail.", "The rest of the states lies in shells that aren't named, such as most elements' outer s, or in no orbital, as between the atoms. Most metals' empty p shells aren't projected on, so their neighbours' counts and shares take in part of that weight.", "The d shell of Y is wide enough to take in part of the neighbours' states, so its weight in the filled states and at the Fermi level can be too high.", "These states are calculated without spin–orbit coupling, which would split Ir 5d."], "structure": {"cell": {"a": 7.024, "b": 4.201, "c": 10.33}, "sites": [["Y", "2a", 0, 0, 0], ["Y", "2b", 0.5, 0, 0.131], ["Ir", "2a", 0, 0, 0.2783], ["Pd", "2b", 0.5, 0, 0.8519], ["Al", "4c", 0.1929, 0, 0.7197], ["Al", "4c", 0.3032, 0, 0.4123]], "relaxed_in": "r²SCAN", "starting_structure": "a calculated one from the Open Quantum Materials Database"}, "values": {"filled_shells": {"Y 4d": {"electrons_per_atom": 2.0, "centre_eV": -2.33, "lower_mark_eV": -5.9, "upper_mark_eV": -0.2}, "Ir 5d": {"electrons_per_atom": 8.2, "centre_eV": -2.97, "lower_mark_eV": -4.7, "upper_mark_eV": -1.3}, "Pd 4d": {"electrons_per_atom": 9.3, "centre_eV": -4.0, "lower_mark_eV": -5.2, "upper_mark_eV": -2.6}, "Al 3p": {"electrons_per_atom": 2.2, "centre_eV": -2.89, "lower_mark_eV": -6.4, "upper_mark_eV": -0.4}}, "states_at_the_fermi_level_per_eV_per_atom": 0.58, "mean_states_per_eV_per_atom_in_ranges_from_the_fermi_level": {"−1.5 to 0 eV": 0.56, "−0.3 to 0 eV": 0.62, "0 to 0.3 eV": 0.45, "0 to 1.5 eV": 0.33}, "shares_at_the_fermi_level_percent": {"Y 4d": 39, "Al 3p": 38, "Ir 5d": 8, "Pd 4d": 3, "the rest": 11}, "states_at_the_fermi_level_per_eV_per_atom_of_its_element": {"Y 4d": 0.91, "Ir 5d": 0.38, "Pd 4d": 0.16, "Al 3p": 0.43}}, "ground_state": {"method": "r²SCAN", "program": "our DFT code", "energy_above_hull_meV_per_atom": 28, "magnetic_order": "none"}, "notes_on_the_results": {"notes": ["Within 1.5 eV of the Fermi level the density of states, per eV and atom and averaged over about 0.1 eV, is highest (0.63) at −0.15 eV. Within 1.5 eV of the Fermi level it is lowest (0.22) at +0.85 eV."]}, "run_times": {"this_property": ["Our DFT code, r²SCAN single point with density of states (8 atoms, 405 k-points, 2,890-point k-mesh for the density of states): 36 s on 16 vCPUs (AMD EPYC)."]}}